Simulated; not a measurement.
{"formula": "Bi4Mg(P2O7)4", "space_group": "P1", "property": "electric field gradients and quadrupole couplings", "method": {"name": "r²SCAN", "program": "dft", "known_error": "In our tests on 74 crystals, 83 quadrupole couplings of various elements lay typically 10% from the measured ones, and within 25% four times in five, though small ones can be far off."}, "notes": ["The gradients are for atoms at rest. Vzz is the tensor's principal value of largest size. A coupling is the size of eQVzz/h, for the isotope's tabulated quadrupole moment Q (Stone, IAEA, INDC(NDS)-0833, 2021, and for Bi arXiv:2503.19488). A site's number counts its element's sites in the structure's order. The gradients are calculated with harder PAW data than usual, which can change the gradients at elements other than Bi by about a tenth.", "Spin–orbit coupling is left out, which can move the gradients at and beside Bi. In our tests it moved some heavy elements' by next to nothing, and Bi's in Bi₂Se₃ by over half."], "caution": "Some of these results are doubtful; see the notes after them.", "structure": {"cell": {"a": 5.125, "b": 8.889, "c": 13.236, "alpha": 77.73, "beta": 88.97, "gamma": 87.98}, "sites": [["Bi", "1a", 0, 0, 0], ["Bi", "1a", 0.0227, 0.5669, 0.4938], ["Bi", "1a", 0.5448, 0.4863, 0.0368], ["Bi", "1a", 0.577, 1.017, 0.5319], ["Mg", "1a", 0.0449, 0.167, 0.7297], ["P", "1a", 0.0356, 0.6661, 0.8904], ["P", "1a", 0.0442, 0.2853, 0.1656], ["P", "1a", 0.0422, 0.2367, 0.4005], ["P", "1a", 0.0654, 0.8291, 0.6714], ["P", "1a", 0.4779, 0.81, 0.1278], ["P", "1a", 0.5101, 0.245, 0.8613], ["P", "1a", 0.5247, 0.7653, 0.3581], ["P", "1a", 0.532, 0.3642, 0.6476], ["O", "1a", 0.0311, 0.6814, 0.7706], ["O", "1a", 0.1009, 0.2197, 0.2817], ["O", "1a", 0.1026, 0.1595, 0.1095], ["O", "1a", 0.1543, 0.3893, 0.4076], ["O", "1a", 0.1873, 0.7997, 0.1156], ["O", "1a", 0.1849, 0.0961, 0.4646], ["O", "1a", 0.2081, 0.4312, 0.1285], ["O", "1a", 0.2394, 0.7281, 0.3785], ["O", "1a", 0.2893, 0.138, 0.8551], ["O", "1a", 0.3277, 0.6388, 0.9214], ["O", "1a", 0.3554, 0.837, 0.6512], ["O", "1a", 0.3703, 0.2256, 0.6421], ["O", "1a", 0.4468, 0.5137, 0.579], ["O", "1a", 0.4812, 0.3885, 0.7675], ["O", "1a", 0.4734, 0.3041, 0.9625], ["O", "1a", 0.5497, 0.8399, 0.2356], ["O", "1a", 0.5862, 0.9465, 0.0505], ["O", "1a", 0.61, 0.8964, 0.405], ["O", "1a", 0.6256, 0.6562, 0.1192], ["O", "1a", 0.7092, 0.6267, 0.3761], ["O", "1a", 0.7523, 0.3409, 0.1575], ["O", "1a", 0.7509, 0.2277, 0.417], ["O", "1a", 0.7789, 0.171, 0.854], ["O", "1a", 0.8242, 0.329, 0.64], ["O", "1a", 0.8837, 0.5189, 0.9377], ["O", "1a", 0.9096, 0.7851, 0.5866], ["O", "1a", 0.9158, 0.807, 0.9189], ["O", "1a", 0.9446, 0.9713, 0.7021]], "relaxed_in": "r²SCAN", "starting_structure": "a calculated one from the Materials Project"}, "values": {"sites": {"Bi1": {"Vzz_1e21_V_per_m2": -11.4, "asymmetry": 0.7, "Vzz_axis": "at 60° to its shortest bond (to O)", "isotope": "209Bi", "quadrupole_coupling_size_MHz": 117, "highest_NQR_line_MHz": 18.7}, "Bi2": {"Vzz_1e21_V_per_m2": -19.8, "asymmetry": 0.25, "Vzz_axis": "at 42° to its shortest bond (to O)", "isotope": "209Bi", "quadrupole_coupling_size_MHz": 202, "highest_NQR_line_MHz": 33.6}, "Bi3": {"Vzz_1e21_V_per_m2": -6.03, "asymmetry": 0.87, "Vzz_axis": "at 42° to its shortest bond (to O)", "isotope": "209Bi", "quadrupole_coupling_size_MHz": 61.5, "highest_NQR_line_MHz": 9.6}, "Bi4": {"Vzz_1e21_V_per_m2": 17.3, "asymmetry": 0.47, "Vzz_axis": "at 52° to its shortest bond (to O)", "isotope": "209Bi", "quadrupole_coupling_size_MHz": 176, "highest_NQR_line_MHz": 28.9}, "Mg": {"Vzz_1e21_V_per_m2": 0.58, "asymmetry": 0.62, "isotope": "25Mg", "quadrupole_coupling_size_MHz": 2.81, "highest_NQR_line_MHz": 0.791}, "P1": {"Vzz_1e21_V_per_m2": -3.13, "asymmetry": 0.39}, "P2": {"Vzz_1e21_V_per_m2": -3.91, "asymmetry": 0.35}, "P3": {"Vzz_1e21_V_per_m2": 7.41, "asymmetry": 0.24}, "P4": {"Vzz_1e21_V_per_m2": 7.81, "asymmetry": 0.17}, "P5": {"Vzz_1e21_V_per_m2": -3.32, "asymmetry": 0.92}, "P6": {"Vzz_1e21_V_per_m2": -3.38, "asymmetry": 0.95}, "P7": {"Vzz_1e21_V_per_m2": 6.7, "asymmetry": 0.22}, "P8": {"Vzz_1e21_V_per_m2": 7.67, "asymmetry": 0.32}, "O1": {"Vzz_1e21_V_per_m2": 13.4, "asymmetry": 0.43, "isotope": "17O", "quadrupole_coupling_size_MHz": 8.33, "highest_NQR_line_MHz": 2.42}, "O2": {"Vzz_1e21_V_per_m2": 14.2, "asymmetry": 0.27, "isotope": "17O", "quadrupole_coupling_size_MHz": 8.77, "highest_NQR_line_MHz": 2.59}, "O3": {"Vzz_1e21_V_per_m2": 9.34, "asymmetry": 0.14, "isotope": "17O", "quadrupole_coupling_size_MHz": 5.78, "highest_NQR_line_MHz": 1.73}, "O4": {"Vzz_1e21_V_per_m2": 9.66, "asymmetry": 0.39, "isotope": "17O", "quadrupole_coupling_size_MHz": 5.98, "highest_NQR_line_MHz": 1.75}, "O5": {"Vzz_1e21_V_per_m2": 8.15, "asymmetry": 0.41, "isotope": "17O", "quadrupole_coupling_size_MHz": 5.04, "highest_NQR_line_MHz": 1.47}, "O6": {"Vzz_1e21_V_per_m2": 10.4, "asymmetry": 0.24, "isotope": "17O", "quadrupole_coupling_size_MHz": 6.44, "highest_NQR_line_MHz": 1.91}, "O7": {"Vzz_1e21_V_per_m2": 13.0, "asymmetry": 0.53, "isotope": "17O", "quadrupole_coupling_size_MHz": 8.06, "highest_NQR_line_MHz": 2.3}, "O8": {"Vzz_1e21_V_per_m2": 10.2, "asymmetry": 0.4, "isotope": "17O", "quadrupole_coupling_size_MHz": 6.32, "highest_NQR_line_MHz": 1.84}, "O9": {"Vzz_1e21_V_per_m2": 8.68, "asymmetry": 0.47, "isotope": "17O", "quadrupole_coupling_size_MHz": 5.37, "highest_NQR_line_MHz": 1.55}, "O10": {"Vzz_1e21_V_per_m2": 12.9, "asymmetry": 0.54, "isotope": "17O", "quadrupole_coupling_size_MHz": 7.97, "highest_NQR_line_MHz": 2.28}, "O11": {"Vzz_1e21_V_per_m2": 8.44, "asymmetry": 0.43, "isotope": "17O", "quadrupole_coupling_size_MHz": 5.22, "highest_NQR_line_MHz": 1.51}, "O12": {"Vzz_1e21_V_per_m2": 8.3, "asymmetry": 0.46, "isotope": "17O", "quadrupole_coupling_size_MHz": 5.14, "highest_NQR_line_MHz": 1.49}, "O13": {"Vzz_1e21_V_per_m2": 8.08, "asymmetry": 0.27, "isotope": "17O", "quadrupole_coupling_size_MHz": 5.0, "highest_NQR_line_MHz": 1.48}, "O14": {"Vzz_1e21_V_per_m2": 11.9, "asymmetry": 0.65, "isotope": "17O", "quadrupole_coupling_size_MHz": 7.36, "highest_NQR_line_MHz": 2.06}, "O15": {"Vzz_1e21_V_per_m2": 13.5, "asymmetry": 0.3, "isotope": "17O", "quadrupole_coupling_size_MHz": 8.34, "highest_NQR_line_MHz": 2.46}, "O16": {"Vzz_1e21_V_per_m2": 13.6, "asymmetry": 0.26, "isotope": "17O", "quadrupole_coupling_size_MHz": 8.42, "highest_NQR_line_MHz": 2.49}, "O17": {"Vzz_1e21_V_per_m2": 9.22, "asymmetry": 0.63, "isotope": "17O", "quadrupole_coupling_size_MHz": 5.71, "highest_NQR_line_MHz": 1.6}, "O18": {"Vzz_1e21_V_per_m2": 10.9, "asymmetry": 0.3, "isotope": "17O", "quadrupole_coupling_size_MHz": 6.73, "highest_NQR_line_MHz": 1.99}, "O19": {"Vzz_1e21_V_per_m2": 13.2, "asymmetry": 0.62, "isotope": "17O", "quadrupole_coupling_size_MHz": 8.15, "highest_NQR_line_MHz": 2.3}, "O20": {"Vzz_1e21_V_per_m2": 9.15, "asymmetry": 0.5, "isotope": "17O", "quadrupole_coupling_size_MHz": 5.67, "highest_NQR_line_MHz": 1.63}, "O21": {"Vzz_1e21_V_per_m2": 12.6, "asymmetry": 0.7, "isotope": "17O", "quadrupole_coupling_size_MHz": 7.79, "highest_NQR_line_MHz": 2.17}, "O22": {"Vzz_1e21_V_per_m2": 8.3, "asymmetry": 0.24, "isotope": "17O", "quadrupole_coupling_size_MHz": 5.14, "highest_NQR_line_MHz": 1.52}, "O23": {"Vzz_1e21_V_per_m2": 8.32, "asymmetry": 0.58, "isotope": "17O", "quadrupole_coupling_size_MHz": 5.15, "highest_NQR_line_MHz": 1.46}, "O24": {"Vzz_1e21_V_per_m2": 8.27, "asymmetry": 0.24, "isotope": "17O", "quadrupole_coupling_size_MHz": 5.12, "highest_NQR_line_MHz": 1.52}, "O25": {"Vzz_1e21_V_per_m2": 12.0, "asymmetry": 0.65, "isotope": "17O", "quadrupole_coupling_size_MHz": 7.41, "highest_NQR_line_MHz": 2.08}, "O26": {"Vzz_1e21_V_per_m2": 7.69, "asymmetry": 0.63, "isotope": "17O", "quadrupole_coupling_size_MHz": 4.76, "highest_NQR_line_MHz": 1.34}, "O27": {"Vzz_1e21_V_per_m2": 9.1, "asymmetry": 0.32, "isotope": "17O", "quadrupole_coupling_size_MHz": 5.64, "highest_NQR_line_MHz": 1.66}, "O28": {"Vzz_1e21_V_per_m2": 8.56, "asymmetry": 0.21, "isotope": "17O", "quadrupole_coupling_size_MHz": 5.3, "highest_NQR_line_MHz": 1.58}}}, "ground_state": {"method": "r²SCAN", "program": "dft", "energy_above_hull_meV_per_atom": 70, "magnetic_order": "none"}, "notes_on_the_results": {"notes": ["By Löwdin's projections, Bi1's p orbital along the axis of Vzz holds 0.47 electrons, and the two across it 0.44 each on average; Bi2's p orbital along the axis of Vzz holds 0.50 electrons, and the two across it 0.44 each on average; Bi4's p orbital along the axis of Vzz holds 0.44 electrons, and the two across it 0.48 each on average. These counts move charge from anions to cations, so they compare only between sites with like neighbours, and to about 0.03 electron. In our tests an imbalance of under 0.2 electron followed the gradient poorly.", "Where the asymmetry is near 1, Vzz's sign and axis say little.", "The remaining notes are on the crystal's structure and ground state.", "Learned potentials relaxed some other structures of this formula and put them higher, and DFT didn't calculate them, so one may still be lower.", "The ground state's band edges weren't searched for again with spin–orbit coupling, so its gap with that may be too wide.", "In r²SCAN, a gap as narrow as this crystal's is often half the real one, or less."]}, "run_times": {"this_property": ["r²SCAN single point with electric field gradients (41 atoms, 80 k-points, 800 eV cutoff): 2.0 min on 16 vCPUs (AMD EPYC).", "r²SCAN single point (41 atoms, 80 k-points): 67 s on 16 vCPUs (AMD EPYC).", "Together these used 49 vCPU-minutes."]}}